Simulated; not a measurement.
{"series": "HfO2 with n Al on cation sites and n Ta on cation sites, in a cell of 32 formula units, stress-free", "what_changes": "the number n", "about": "These values are gathered from the members' own records, and the series may have further members that aren't given here. A pair of members is compared in the methods that have both. The methods disagree on it if two put it in opposite orders, each by more than any stated margin, and it's otherwise too close to tell if one is within that margin. Signs are counted likewise. A percentage is null where the mean size is within the margin. Agreement between methods doesn't show that they're right.", "quantities": [{"quantity": "the monoclinic (P2₁/c) phase's energy over the polar phase's, in meV per formula unit", "methods_and_checks": ["DFT, from structures that the learned potential PET-MAD proposed. Each semilocal functional has its own relaxations, and any other method is a single point on those of r²SCAN+rVV10. The nearest checks against measurements follow, for r²SCAN+rVV10. The tetragonal phase's energy over the monoclinic's at 0 K, against the heats of that change in hot HfO2 and ZrO2: 28% too high on 2 values (mark 30%); the change is 98% off. This missed our marks. Whether the dopants with which one lab found a high remanent polarisation (Y, La, Sr, Ba, Nd, Sm and Er) favour polar over monoclinic HfO2, at 6.25%, more than those with a low one (Al, Ga, In, Mg, Co and Ni): 42 of 42 pairs go the right way. This met our marks. The order within either group wasn't tested. Which way HfO2's phases move with more Y, Sr, Ba, Mg or Ce, against experiment: 5 of 6 go the right way. This met our marks. The wrong one is Mg's."], "members": [{"member": "n = 0 (Hf32O64)", "r²SCAN+rVV10": -44.2, "r²SCAN": -61.7, "PBEsol": -60.8, "LDA": -49.6, "HSE06": -69.3, "RPA@r²SCAN": -45.1}, {"member": "n = 1 (Hf30AlTaO64)", "r²SCAN+rVV10": -47.7, "r²SCAN": -64.5, "PBEsol": -63.4, "LDA": -53.0, "HSE06": -72.4}, {"member": "n = 2 (Hf28Al2Ta2O64)", "r²SCAN+rVV10": -46.5, "r²SCAN": -62.5, "PBEsol": -61.5, "LDA": -51.8, "HSE06": -70.9}, {"member": "n = 4 (Hf24Al4Ta4O64)", "note": "The polar phase isn't kept in r²SCAN.", "r²SCAN+rVV10": -56.0, "PBEsol": -69.3, "LDA": -62.7, "HSE06": -71.1}], "agreement": {"margin": 2.0, "all methods": {"on_each_member's_sign": {"agree": 4, "disagree": 0}, "on_each_pair's_order": {"agree": 1, "disagree": 0, "too_close_to_tell": 5}}, "PBEsol against r²SCAN+rVV10": {"on_each_member's_sign": {"agree": 4, "disagree": 0}, "on_each_pair's_order": {"agree": 4, "disagree": 0, "too_close_to_tell": 2}, "mean_difference": -15.1, "mean_absolute_difference_as_percent_of_the_mean_size": 31.2, "mean_absolute_difference_in_changes_between_members_as_percent_of_their_mean_size": 29.0}, "LDA against r²SCAN+rVV10": {"on_each_member's_sign": {"agree": 4, "disagree": 0}, "on_each_pair's_order": {"agree": 5, "disagree": 0, "too_close_to_tell": 1}, "mean_difference": -5.67, "mean_absolute_difference_as_percent_of_the_mean_size": 11.7, "mean_absolute_difference_in_changes_between_members_as_percent_of_their_mean_size": 11.7}, "HSE06 against r²SCAN+rVV10": {"on_each_member's_sign": {"agree": 4, "disagree": 0}, "on_each_pair's_order": {"agree": 1, "disagree": 0, "too_close_to_tell": 5}, "mean_difference": -22.3, "mean_absolute_difference_as_percent_of_the_mean_size": 45.9, "mean_absolute_difference_in_changes_between_members_as_percent_of_their_mean_size": 82.8}, "r²SCAN against r²SCAN+rVV10": {"on_each_member's_sign": {"agree": 3, "disagree": 0}, "on_each_pair's_order": {"agree": 1, "disagree": 0, "too_close_to_tell": 2}, "mean_difference": -16.8, "mean_absolute_difference_as_percent_of_the_mean_size": 36.3, "mean_absolute_difference_in_changes_between_members_as_percent_of_their_mean_size": 42.9}}}, {"quantity": "the tetragonal (P4₂/nmc) phase's energy over the polar phase's, in meV per formula unit", "methods_and_checks": ["DFT, from structures that the learned potential PET-MAD proposed. Each semilocal functional has its own relaxations, and any other method is a single point on those of r²SCAN+rVV10. The nearest checks against measurements follow, for r²SCAN+rVV10. The tetragonal phase's energy over the monoclinic's at 0 K, against the heats of that change in hot HfO2 and ZrO2: 28% too high on 2 values (mark 30%); the change is 98% off. This missed our marks. Whether the dopants with which one lab found a high remanent polarisation (Y, La, Sr, Ba, Nd, Sm and Er) favour polar over monoclinic HfO2, at 6.25%, more than those with a low one (Al, Ga, In, Mg, Co and Ni): 42 of 42 pairs go the right way. This met our marks. The order within either group wasn't tested. Which way HfO2's phases move with more Y, Sr, Ba, Mg or Ce, against experiment: 5 of 6 go the right way. This met our marks. The wrong one is Mg's."], "members": [{"member": "n = 0 (Hf32O64)", "r²SCAN+rVV10": 81.3, "r²SCAN": 82.7, "PBEsol": 75.3, "LDA": 68.3, "HSE06": 77.2, "RPA@r²SCAN": 74.4}, {"member": "n = 1 (Hf30AlTaO64)", "note": "Its own record lists a doubt. The cell that is listed as tetragonal is so only on average. It has distorted with the cell's own period, and only 67% of the Hf and Zr that could have eight bonds keep them. An undistorted tetragonal phase would lie higher.", "r²SCAN+rVV10": 55.5, "r²SCAN": 48.7, "PBEsol": 50.0, "LDA": 50.6, "HSE06": 47.6}, {"member": "n = 2 (Hf28Al2Ta2O64)", "note": "Its own record lists a doubt. The cell that is listed as tetragonal is so only on average. It has distorted with the cell's own period, and only 29% of the Hf and Zr that could have eight bonds keep them. An undistorted tetragonal phase would lie higher.", "r²SCAN+rVV10": 27.0, "r²SCAN": 18.8, "PBEsol": 23.8, "LDA": 29.6, "HSE06": 14.4}, {"member": "n = 4 (Hf24Al4Ta4O64)", "note": "The polar phase isn't kept in r²SCAN. Its own record lists a doubt. The cell that is listed as tetragonal is so only on average. It has distorted with the cell's own period, and only 29% of the Hf and Zr that could have eight bonds keep them. An undistorted tetragonal phase would lie higher.", "r²SCAN+rVV10": 2.3, "PBEsol": -0.5, "LDA": 2.9, "HSE06": -1.9}], "agreement": {"margin": 2.0, "all methods": {"on_each_member's_sign": {"agree": 3, "disagree": 0, "too_close_to_tell": 1}, "on_each_pair's_order": {"agree": 6, "disagree": 0}}, "PBEsol against r²SCAN+rVV10": {"on_each_member's_sign": {"agree": 3, "disagree": 0, "too_close_to_tell": 1}, "on_each_pair's_order": {"agree": 6, "disagree": 0}, "mean_difference": -4.38, "mean_absolute_difference_as_percent_of_the_mean_size": 10.5, "mean_absolute_difference_in_changes_between_members_as_percent_of_their_mean_size": 4.5}, "LDA against r²SCAN+rVV10": {"on_each_member's_sign": {"agree": 4, "disagree": 0}, "on_each_pair's_order": {"agree": 6, "disagree": 0}, "mean_difference": -3.67, "mean_absolute_difference_as_percent_of_the_mean_size": 12.7, "mean_absolute_difference_in_changes_between_members_as_percent_of_their_mean_size": 19.7}, "HSE06 against r²SCAN+rVV10": {"on_each_member's_sign": {"agree": 3, "disagree": 0, "too_close_to_tell": 1}, "on_each_pair's_order": {"agree": 6, "disagree": 0}, "mean_difference": -7.2, "mean_absolute_difference_as_percent_of_the_mean_size": 17.3, "mean_absolute_difference_in_changes_between_members_as_percent_of_their_mean_size": 11.0}, "r²SCAN against r²SCAN+rVV10": {"on_each_member's_sign": {"agree": 3, "disagree": 0}, "on_each_pair's_order": {"agree": 3, "disagree": 0}, "mean_difference": -4.53, "mean_absolute_difference_as_percent_of_the_mean_size": 10.0, "mean_absolute_difference_in_changes_between_members_as_percent_of_their_mean_size": 17.7}}}, {"quantity": "the polar phase's gap, in eV", "methods_and_checks": ["DFT, from structures that the learned potential PET-MAD proposed. Each semilocal functional has its own relaxations, and any other method is a single point on those of r²SCAN+rVV10. The gap counts a defect's level. The nearest checks against measurements follow. The HSE06 gap, against a film of Hf0.5Zr0.5O2: 6% too high on 1 value (mark 10%). This met our marks."], "members": [{"member": "n = 0 (Hf32O64)", "r²SCAN+rVV10": 4.98, "r²SCAN": 4.98, "PBEsol": 4.38, "LDA": 4.37, "HSE06": 6.14, "G₀W₀@r²SCAN": 6.47}, {"member": "n = 1 (Hf30AlTaO64)", "r²SCAN+rVV10": 4.14, "r²SCAN": 4.16, "PBEsol": 3.66, "LDA": 3.64, "HSE06": 5.3}, {"member": "n = 2 (Hf28Al2Ta2O64)", "r²SCAN+rVV10": 4.28, "r²SCAN": 4.28, "PBEsol": 3.78, "LDA": 3.76, "HSE06": 5.44}, {"member": "n = 4 (Hf24Al4Ta4O64)", "note": "The polar phase isn't kept in r²SCAN.", "r²SCAN+rVV10": 4.15, "PBEsol": 3.65, "LDA": 3.56, "HSE06": 5.31}], "agreement": {"margin": 0.03, "all methods": {"on_each_member's_sign": {"agree": 4, "disagree": 0}, "on_each_pair's_order": {"agree": 5, "disagree": 0, "too_close_to_tell": 1}}, "PBEsol against r²SCAN+rVV10": {"on_each_member's_sign": {"agree": 4, "disagree": 0}, "on_each_pair's_order": {"agree": 5, "disagree": 0, "too_close_to_tell": 1}, "mean_difference": -0.52, "mean_absolute_difference_as_percent_of_the_mean_size": 11.9, "mean_absolute_difference_in_changes_between_members_as_percent_of_their_mean_size": 13.6}, "LDA against r²SCAN+rVV10": {"on_each_member's_sign": {"agree": 4, "disagree": 0}, "on_each_pair's_order": {"agree": 5, "disagree": 0, "too_close_to_tell": 1}, "mean_difference": -0.555, "mean_absolute_difference_as_percent_of_the_mean_size": 12.6, "mean_absolute_difference_in_changes_between_members_as_percent_of_their_mean_size": 15.1}, "HSE06 against r²SCAN+rVV10": {"on_each_member's_sign": {"agree": 4, "disagree": 0}, "on_each_pair's_order": {"agree": 5, "disagree": 0, "too_close_to_tell": 1}, "mean_difference": 1.16, "mean_absolute_difference_as_percent_of_the_mean_size": 26.4, "mean_absolute_difference_in_changes_between_members_as_percent_of_their_mean_size": 0.0}, "r²SCAN against r²SCAN+rVV10": {"on_each_member's_sign": {"agree": 3, "disagree": 0}, "on_each_pair's_order": {"agree": 3, "disagree": 0}, "mean_difference": 0.00667, "mean_absolute_difference_as_percent_of_the_mean_size": 0.1, "mean_absolute_difference_in_changes_between_members_as_percent_of_their_mean_size": 2.4}}}, {"quantity": "the barrier to uniform reversal by the tetragonal structure, in meV per formula unit", "methods_and_checks": ["DFT, from structures that the learned potential PET-MAD proposed. Each semilocal functional has its own relaxations, and any other method is a single point on those of r²SCAN+rVV10. A barrier is its top over the starting state, so it leaves out the larger climb from any lower structure on the way. Barriers have no measured values. The nearest checks against measurements follow, for r²SCAN+rVV10. The steepest slope of a uniform reversal's energy against its polarisation, on the route where it's least, against the coercive fields along c of (111) HfO2 films with Ce, Y or Zr: 7.7 times as large on 5 values (mark 50%). This missed our marks. Films switch by nuclei and moving walls."], "members": [{"member": "n = 0 (Hf32O64)", "r²SCAN+rVV10": 85.6, "r²SCAN": 84.6, "PBEsol": 79.8, "LDA": 78.9, "HSE06": 80.2, "RPA@r²SCAN": 83.9}, {"member": "n = 1 (Hf30AlTaO64)", "r²SCAN+rVV10": 67.4, "r²SCAN": 63.9, "PBEsol": 66.2, "LDA": 68.9, "HSE06": 59.4}, {"member": "n = 2 (Hf28Al2Ta2O64)", "r²SCAN+rVV10": 53.9, "r²SCAN": 46.6, "PBEsol": 54.4, "LDA": 59.0, "HSE06": 43.2}, {"member": "n = 4 (Hf24Al4Ta4O64)", "note": "The polar phase isn't kept in r²SCAN.", "r²SCAN+rVV10": 36.3, "PBEsol": 35.3, "LDA": 42.0, "HSE06": 32.8}], "agreement": {"margin": 2.0, "all methods": {"on_each_member's_sign": {"agree": 4, "disagree": 0}, "on_each_pair's_order": {"agree": 6, "disagree": 0}}, "PBEsol against r²SCAN+rVV10": {"on_each_member's_sign": {"agree": 4, "disagree": 0}, "on_each_pair's_order": {"agree": 6, "disagree": 0}, "mean_difference": -1.88, "mean_absolute_difference_as_percent_of_the_mean_size": 3.5, "mean_absolute_difference_in_changes_between_members_as_percent_of_their_mean_size": 11.8}, "LDA against r²SCAN+rVV10": {"on_each_member's_sign": {"agree": 4, "disagree": 0}, "on_each_pair's_order": {"agree": 6, "disagree": 0}, "mean_difference": 1.4, "mean_absolute_difference_as_percent_of_the_mean_size": 7.8, "mean_absolute_difference_in_changes_between_members_as_percent_of_their_mean_size": 25.3}, "HSE06 against r²SCAN+rVV10": {"on_each_member's_sign": {"agree": 4, "disagree": 0}, "on_each_pair's_order": {"agree": 6, "disagree": 0}, "mean_difference": -6.9, "mean_absolute_difference_as_percent_of_the_mean_size": 11.3, "mean_absolute_difference_in_changes_between_members_as_percent_of_their_mean_size": 15.0}, "r²SCAN against r²SCAN+rVV10": {"on_each_member's_sign": {"agree": 3, "disagree": 0}, "on_each_pair's_order": {"agree": 3, "disagree": 0}, "mean_difference": -3.93, "mean_absolute_difference_as_percent_of_the_mean_size": 5.7, "mean_absolute_difference_in_changes_between_members_as_percent_of_their_mean_size": 19.9}}}, {"quantity": "the barrier to uniform reversal across the cation planes, in meV per formula unit", "methods_and_checks": ["DFT, from structures that the learned potential PET-MAD proposed. Each semilocal functional has its own relaxations, and any other method is a single point on those of r²SCAN+rVV10. A barrier is its top over the starting state, so it leaves out the larger climb from any lower structure on the way. Barriers have no measured values. The nearest checks against measurements follow, for r²SCAN+rVV10. The steepest slope of a uniform reversal's energy against its polarisation, on the route where it's least, against the coercive fields along c of (111) HfO2 films with Ce, Y or Zr: 7.7 times as large on 5 values (mark 50%). This missed our marks. Films switch by nuclei and moving walls."], "members": [{"member": "n = 0 (Hf32O64)", "r²SCAN+rVV10": 167.7, "r²SCAN": 182.0, "PBEsol": 170.5, "LDA": 166.2, "HSE06": 200.1, "RPA@r²SCAN": 180.2}, {"member": "n = 1 (Hf30AlTaO64)", "r²SCAN+rVV10": 162.3, "r²SCAN": 176.7, "PBEsol": 163.6, "LDA": 158.4, "HSE06": 193.9}, {"member": "n = 2 (Hf28Al2Ta2O64)", "r²SCAN+rVV10": 157.9, "r²SCAN": 172.5, "PBEsol": 157.5, "LDA": 153.8, "HSE06": 188.5}, {"member": "n = 4 (Hf24Al4Ta4O64)", "note": "The polar phase isn't kept in r²SCAN.", "r²SCAN+rVV10": 161.0, "PBEsol": 154.2, "LDA": 141.9, "HSE06": 196.7}], "agreement": {"margin": 2.0, "all methods": {"on_each_member's_sign": {"agree": 4, "disagree": 0}, "on_each_pair's_order": {"agree": 4, "disagree": 2}}, "PBEsol against r²SCAN+rVV10": {"on_each_member's_sign": {"agree": 4, "disagree": 0}, "on_each_pair's_order": {"agree": 4, "disagree": 1, "too_close_to_tell": 1}, "mean_difference": -0.775, "mean_absolute_difference_as_percent_of_the_mean_size": 1.7, "mean_absolute_difference_in_changes_between_members_as_percent_of_their_mean_size": 99.3}, "LDA against r²SCAN+rVV10": {"on_each_member's_sign": {"agree": 4, "disagree": 0}, "on_each_pair's_order": {"agree": 4, "disagree": 1, "too_close_to_tell": 1}, "mean_difference": -7.15, "mean_absolute_difference_as_percent_of_the_mean_size": 4.4, "mean_absolute_difference_in_changes_between_members_as_percent_of_their_mean_size": 172.6}, "HSE06 against r²SCAN+rVV10": {"on_each_member's_sign": {"agree": 4, "disagree": 0}, "on_each_pair's_order": {"agree": 5, "disagree": 0, "too_close_to_tell": 1}, "mean_difference": 32.6, "mean_absolute_difference_as_percent_of_the_mean_size": 20.1, "mean_absolute_difference_in_changes_between_members_as_percent_of_their_mean_size": 52.4}, "r²SCAN against r²SCAN+rVV10": {"on_each_member's_sign": {"agree": 3, "disagree": 0}, "on_each_pair's_order": {"agree": 3, "disagree": 0}, "mean_difference": 14.4, "mean_absolute_difference_as_percent_of_the_mean_size": 8.9, "mean_absolute_difference_in_changes_between_members_as_percent_of_their_mean_size": 3.1}}}, {"quantity": "the barrier on the lowest free path found, in meV per formula unit", "methods_and_checks": ["DFT, from structures that the learned potential PET-MAD proposed. Each semilocal functional has its own relaxations, and any other method is a single point on those of r²SCAN+rVV10. A barrier is its top over the starting state, so it leaves out the larger climb from any lower structure on the way. On a free path the rows of atoms needn't reverse in step, so its barrier depends on the cell's size. The main method is r²SCAN+rVV10. The other methods have only the saddle that is highest in the main one. Barriers have no measured values. The nearest checks against measurements follow, for r²SCAN+rVV10. The steepest slope of a uniform reversal's energy against its polarisation, on the route where it's least, against the coercive fields along c of (111) HfO2 films with Ce, Y or Zr: 7.7 times as large on 5 values (mark 50%). This missed our marks. Films switch by nuclei and moving walls."], "members": [{"member": "n = 0 (Hf32O64)", "r²SCAN+rVV10": 60.9, "r²SCAN": 65.4, "PBEsol": 60.0, "LDA": 59.7}, {"member": "n = 1 (Hf30AlTaO64)", "r²SCAN+rVV10": 61.3, "PBEsol": 58.5, "LDA": 57.7}, {"member": "n = 2 (Hf28Al2Ta2O64)", "r²SCAN+rVV10": 40.2, "PBEsol": 39.1, "LDA": 42.2}, {"member": "n = 4 (Hf24Al4Ta4O64)", "note": "The polar phase isn't kept in r²SCAN. Its own record lists a doubt. In PET-MAD the free path passes through a structure 21 meV per formula unit below both polar states. The barrier that is given counts from the start, and the climb out of that structure is larger.", "r²SCAN+rVV10": 15.7, "PBEsol": 18.2, "LDA": 23.9, "HSE06": 11.5}]}, {"quantity": "the polarisation that reverses by the tetragonal structure, in μC/cm²", "methods_and_checks": ["DFT, from structures that the learned potential PET-MAD proposed. Each semilocal functional has its own relaxations, and any other method is a single point on those of r²SCAN+rVV10. The nearest checks against measurements follow, for r²SCAN+rVV10. The polarisation by the tetragonal route, against spontaneous ones inferred from Y-doped HfO2 films: 12% off on 3 values (mark 20%). This met our marks. That polarisation, against √3 times the remanent one of (111) HfO2 films with Ce, Y or Zr: 2.1 times as large on 5 values (mark 20%); the changes are 46% off; 2 of 2 go the right way. This missed our marks. A remanent value counts only the part of a film that is polar and switches."], "members": [{"member": "n = 0 (Hf32O64)", "r²SCAN+rVV10": 53.9, "r²SCAN": 52.2, "PBEsol": 54.4, "LDA": 56.9}, {"member": "n = 1 (Hf30AlTaO64)", "r²SCAN+rVV10": 52.0, "r²SCAN": 49.6, "PBEsol": 52.3, "LDA": 55.1}, {"member": "n = 2 (Hf28Al2Ta2O64)", "r²SCAN+rVV10": 49.3, "r²SCAN": 46.3, "PBEsol": 49.9, "LDA": 53.1}, {"member": "n = 4 (Hf24Al4Ta4O64)", "note": "The polar phase isn't kept in r²SCAN.", "r²SCAN+rVV10": 34.3, "PBEsol": 37.1, "LDA": 48.4}], "agreement": {"margin": 0.3, "all methods": {"on_each_member's_sign": {"agree": 4, "disagree": 0}, "on_each_pair's_order": {"agree": 6, "disagree": 0}}, "PBEsol against r²SCAN+rVV10": {"on_each_member's_sign": {"agree": 4, "disagree": 0}, "on_each_pair's_order": {"agree": 6, "disagree": 0}, "mean_difference": 1.05, "mean_absolute_difference_as_percent_of_the_mean_size": 2.2, "mean_absolute_difference_in_changes_between_members_as_percent_of_their_mean_size": 12.4}, "LDA against r²SCAN+rVV10": {"on_each_member's_sign": {"agree": 4, "disagree": 0}, "on_each_pair's_order": {"agree": 6, "disagree": 0}, "mean_difference": 6.0, "mean_absolute_difference_as_percent_of_the_mean_size": 12.7, "mean_absolute_difference_in_changes_between_members_as_percent_of_their_mean_size": 55.3}, "r²SCAN against r²SCAN+rVV10": {"on_each_member's_sign": {"agree": 3, "disagree": 0}, "on_each_pair's_order": {"agree": 3, "disagree": 0}, "mean_difference": -2.37, "mean_absolute_difference_as_percent_of_the_mean_size": 4.6, "mean_absolute_difference_in_changes_between_members_as_percent_of_their_mean_size": 28.3}}}, {"quantity": "the polarisation that reverses across the cation planes, in μC/cm²", "methods_and_checks": ["DFT, from structures that the learned potential PET-MAD proposed. Each semilocal functional has its own relaxations, and any other method is a single point on those of r²SCAN+rVV10. The nearest checks against measurements follow, for r²SCAN+rVV10. The polarisation by the tetragonal route, against spontaneous ones inferred from Y-doped HfO2 films: 12% off on 3 values (mark 20%). This met our marks. That polarisation, against √3 times the remanent one of (111) HfO2 films with Ce, Y or Zr: 2.1 times as large on 5 values (mark 20%); the changes are 46% off; 2 of 2 go the right way. This missed our marks. A remanent value counts only the part of a film that is polar and switches."], "members": [{"member": "n = 0 (Hf32O64)", "r²SCAN+rVV10": 68.2, "r²SCAN": 69.3, "PBEsol": 67.7, "LDA": 67.4}, {"member": "n = 1 (Hf30AlTaO64)", "r²SCAN+rVV10": 70.8, "r²SCAN": 72.4, "PBEsol": 70.4, "LDA": 69.7}, {"member": "n = 2 (Hf28Al2Ta2O64)", "r²SCAN+rVV10": 74.1, "r²SCAN": 76.8, "PBEsol": 73.5, "LDA": 72.1}, {"member": "n = 4 (Hf24Al4Ta4O64)", "note": "The polar phase isn't kept in r²SCAN.", "r²SCAN+rVV10": 83.1, "PBEsol": 81.0, "LDA": 77.4}], "agreement": {"margin": 0.3, "all methods": {"on_each_member's_sign": {"agree": 4, "disagree": 0}, "on_each_pair's_order": {"agree": 6, "disagree": 0}}, "PBEsol against r²SCAN+rVV10": {"on_each_member's_sign": {"agree": 4, "disagree": 0}, "on_each_pair's_order": {"agree": 6, "disagree": 0}, "mean_difference": -0.9, "mean_absolute_difference_as_percent_of_the_mean_size": 1.2, "mean_absolute_difference_in_changes_between_members_as_percent_of_their_mean_size": 10.8}, "LDA against r²SCAN+rVV10": {"on_each_member's_sign": {"agree": 4, "disagree": 0}, "on_each_pair's_order": {"agree": 6, "disagree": 0}, "mean_difference": -2.4, "mean_absolute_difference_as_percent_of_the_mean_size": 3.2, "mean_absolute_difference_in_changes_between_members_as_percent_of_their_mean_size": 32.5}, "r²SCAN against r²SCAN+rVV10": {"on_each_member's_sign": {"agree": 3, "disagree": 0}, "on_each_pair's_order": {"agree": 3, "disagree": 0}, "mean_difference": 1.8, "mean_absolute_difference_as_percent_of_the_mean_size": 2.5, "mean_absolute_difference_in_changes_between_members_as_percent_of_their_mean_size": 27.1}}}]}